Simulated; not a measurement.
{"formula": "V3O7", "space_group": "P2_1", "property": "effective masses", "method": {"name": "r²SCAN+U without spin–orbit coupling or phonons, as the bare bands' conductivity masses, averaged over each edge's carriers at 300 K", "program": "The DFT code and BoltzTraP2 26.3.1"}, "notes": ["A carrier's mass is the harmonic mean over directions.", "The distance to the next band is the least at one k-point, among the states within 0.1 eV of the edge.", "A density-of-states mass is that of one band with both spins which would hold as many carriers.", "The moments are held in their order, which a real crystal may have lost at 300 K. Another order, even of nearly the same energy, can halve or double a heavy mass.", "These masses can depend strongly on the U, and with the same U two codes differed by a quarter in one of our tests. Real carriers in such a crystal may hop as small polarons, which are left out.", "Coordinates of k are in the reciprocal axes of the conventional cell.", "The remaining notes are on the crystal's structure and ground state.", "r²SCAN+U can choose the wrong magnetic order, or give one to a crystal that really has none.", "A U can give moments to a compound with one d electron that really has none, as it does the metal SrVO₃, and VO₂, whose ions really pair.", "With a U, an order of the d orbitals can distort a crystal far more than it really does."], "caution": "Some of these results are doubtful; see the notes after them.", "structure": {"cell": {"a": 7.169, "b": 4.572, "c": 7.181, "beta": 118.55}, "sites": [["V", "2a", 0.0972, 0, 0.2326], ["V", "2a", 0.2281, 0.4839, 0.6229], ["V", "2a", 0.3676, 0.5142, 0.0828], ["O", "2a", 0.0349, 0.2057, 0.4062], ["O", "2a", 0.1191, 0.6891, 0.0314], ["O", "2a", 0.1665, 0.3004, 0.8236], ["O", "2a", 0.242, 0.7211, 0.4431], ["O", "2a", 0.2875, 0.2068, 0.2307], ["O", "2a", 0.4164, 0.7048, 0.887], ["O", "2a", 0.4603, 0.2123, 0.7105]], "relaxed_in": "r²SCAN+U (U = 1 eV on V)", "starting_structure": "a calculated one from the Open Quantum Materials Database"}, "values": {"electron_mass_mₑ": 2.3, "electron_masses_by_direction_mₑ": {"along b": 1.6, "at 12° from a": 1.9, "at 12° from the normal to the ab plane": 5.1}, "electron_density_of_states_mass_mₑ": 1.4, "effective_density_of_conduction_states_at_300_K_per_cm3": 4.3e+19, "conduction_bottom_at": "zone-boundary point k = (0.5, 0, 0)", "distance_to_the_next_conduction_band_of_its_spin_eV": 0.14, "distance_to_the_conduction_bottom_of_the_other_spin_eV": 0.31, "hole_mass_mₑ": 5.2, "hole_masses_by_direction_mₑ": {"at 2° from [101]": 2.7, "along b": 8.2, "at 2° from [10−1]": 12}, "hole_density_of_states_mass_mₑ": 4.6, "effective_density_of_valence_states_at_300_K_per_cm3": 2.5e+20, "valence_top_at": "near k = (0, 0.11, 0.5)", "distance_to_the_next_valence_band_of_its_spin_eV": 0.3, "distance_to_the_valence_top_of_the_other_spin_eV": 1.36}, "ground_state": {"method": "r²SCAN+U", "program": "dft", "energy_above_hull_meV_per_atom": 58, "magnetic_order": "ferromagnetic"}, "notes_on_the_results": {"notes": ["HSE06 puts the valence top at zone-boundary point k = (0, 0, 0.5), so the holes' masses may differ from these.", "The gap of these bands, 0.56 eV, is well under HSE06's, 1.72, but HSE06 can overstate the gaps of such compounds, so either may be the nearer.", "The real crystal may be a metal, without these band edges.", "The remaining notes are on the crystal's structure and ground state.", "The crystal's relaxation began in space group P6_3 with 20 atoms in the primitive cell, and didn't keep that symmetry.", "Another structure of this formula, one from the Materials Project in space group C2/c, lies 57 meV per atom below the crystal."], "on_the_method": {"known_error": "We have no test on magnets or on bands as narrow as its holes', whose masses depend strongly on the functional and the U, and whose real carriers often hop as small polarons."}}, "run_times": {"this_property": ["r²SCAN+U single point with band energies, 6 runs (20 atoms, 168 k-points, spin-polarised): from 21 s (bands at 1 k-point) to 3.1 min (bands at 292 k-points) on 16 vCPUs (Intel Xeon), summing to 9.0 min.", "BoltzTraP2, band interpolation and Boltzmann transport (20 atoms, 7 bands, 396 irreducible k-points): 9 s on 4 vCPUs (Intel Xeon).", "Together these used 2.4 vCPU-hours."]}}